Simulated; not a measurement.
{"formula": "K3Pu3SbS8", "space_group": "R-3m", "property": "relaxed structure and formation energy", "method": {"name": "r²SCAN+rVV10", "program": "dft", "known_error": "On compounds of Pa to Cm in our tests, with or without rVV10, it missed over 50 measured formation enthalpies by 0.07 to 0.08 eV per atom and 147 volumes by 2.2% on average."}, "notes": ["A learned potential took the relaxation's first steps, and DFT finished it. No distortion of lower symmetry was looked for, except any that an order of spins or orbitals brings, so the crystal may be unstable against one.", "The values with spin–orbit coupling rest on a further run, with no atom moved and the spins started along c. All the others leave it out. With Pa to Cm we haven't tested the coupling's effect on the formation energy against measurement, and it can differ much between functionals and between programs.", "The hull is built from a list of measured and predicted phases of these elements, in the same method. Most of those were relaxed by a learned potential and then loosely by DFT, which in a few left the potential's cell as it was.", "In our tests the cohesive energies of Th to Cm missed by up to 1 eV per atom.", "The density takes Pu's mass number as 244.", "The states at the Fermi level are averaged over about 0.1 eV.", "A label such as S1 counts that element's sites, in the structure's order.", "Our list of phases has no other structure of this formula, so none was compared.", "A partly filled 5f shell has several states in r²SCAN, and a calculation can end in one that is up to 0.1 eV per atom above the lowest, with another gap and another ranking of the magnetic orders.", "The moments on plutonium are the spins alone, without the orbital moment, which opposes the spin and is usually as large or larger. The real moments on plutonium, and their order, may be quite different, or they may vanish. With five 5f electrons plutonium's real moment is about 1 μB at most, and with six it is zero, so a larger spin here doesn't mean a larger real moment.", "Plutonium has no stable isotope, so this crystal is radioactive.", "r²SCAN+rVV10 can give a metal moments that are too large, or that the real one lacks, and can choose the wrong order."], "caution": "Some of these results are doubtful; see the notes after them.", "structure": {"cell": {"a": 8.143, "c": 21.798}, "sites": [["K", "9d", 0.5, 0, 0.5], ["Pu", "9e", 0.5, 0, 0], ["Sb", "3a", 0, 0, 0], ["S", "6c", 0, 0, 0.2646], ["S", "18h", 0.1674, 0.8326, 0.6008]], "relaxed_in": "r²SCAN+rVV10", "before_relaxation": {"source": "a calculated one from the Alexandria database", "space_group": "R-3m", "cell": {"a": 8.146, "c": 22.143}, "sites": [["K", "9d", 0.5, 0, 0.5], ["Pu", "9e", 0.5, 0, 0], ["Sb", "3a", 0, 0, 0], ["S", "6c", 0, 0, 0.2672], ["S", "18h", 0.1659, 0.8341, 0.602]]}}, "values": {"formation_energy_eV_per_atom": -1.638, "energy_above_hull_meV_per_atom": 16, "cohesive_energy_eV_per_atom": 4.39, "band_gap_eV": 0.0, "states_at_fermi_level_per_eV_per_atom": 0.63, "unenhanced_sommerfeld_coefficient_mJ_per_K2_per_mol_of_atoms": 1.47, "density_g_per_cm3": 4.89, "volume_Å3_per_atom": 27.81, "magnetic_order": "ferromagnetic", "kind_of_order_is_decided_in_this_method": false, "net_moment_μB_per_formula_unit": 14.0, "formation_energy_with_spin_orbit_eV_per_atom": -1.63, "band_gap_with_spin_orbit_eV": 0.0, "states_at_fermi_level_with_spin_orbit_per_eV_per_atom": 0.71, "dimensions_of_bonding": 3, "is_polar": false, "nearest_neighbours_Å": {"Sb–S": 2.75, "Pu–S": 2.76, "K–S": 3.17}, "neighbours": {"K": "6 S (2 at 3.17 and 4 at 3.21 Å) [KS₆ octahedron, angles 78 to 102°]", "Pu": "6 S (4 at 2.76 and 2 at 2.79 Å) [PuS₆ octahedron, angles 84 to 96°]", "Sb": "6 S at 2.75 Å [SbS₆ octahedron, angles 85 to 95°]", "S1": "3 Pu at 2.79 Å and 3 K at 3.17 Å", "S2": "1 Sb at 2.75 Å, 2 Pu at 2.76 Å and 2 K at 3.21 Å"}, "lowest_mixture_of_other_formulas": [{"formula": "KPuS2", "space_group": "R-3m", "share_of_atoms": 0.48, "formation_energy_eV_per_atom": -1.972, "structure_is_by_analogy": true}, {"formula": "KSbS2", "space_group": "C2/c", "share_of_atoms": 0.267, "formation_energy_eV_per_atom": -0.869, "structure_is_from": "the Materials Project"}, {"formula": "Pu2S3", "space_group": "Pnma", "share_of_atoms": 0.133, "formation_energy_eV_per_atom": -2.157, "structure_is_by_analogy": true}, {"formula": "KPu2S6", "space_group": "Immm", "share_of_atoms": 0.12, "formation_energy_eV_per_atom": -1.563, "structure_is_by_analogy": true}], "energy_above_that_mixture_meV_per_atom": 16}, "notes_on_the_results": {"notes": ["Through its 6 S, Pu shares edges with 4 Pu and 2 Sb. Through its 6 S, Sb shares edges with 6 Pu. That count leaves out K.", "The formation energy is relative to bcc K, distorted δ-Pu (not its usual form, antiferromagnetic in r²SCAN+rVV10, unlike the real metal), rhombohedral Sb and orthorhombic S₈.", "The magnetic order is undecided, since the lowest states are too close to rank with confidence.", "Any gap is under 0.05 eV. Its Fermi level lies less than 0.1 eV below a gap of about 0.4 eV, with 1 hole between them for every 15 atoms. r²SCAN puts the filled 5f levels of plutonium too high and the empty ones too low, which can close a gap, and then makes its magnetic order unreliable."]}, "run_times": {"relaxation_and_ground_state": ["The learned potential PET-OMat, first guess at the structure, which DFT may not use (15 atoms): 8 s on 4 vCPUs (Intel Xeon).", "r²SCAN+rVV10 single point (15 atoms, 3×3×3 k-mesh, spin-polarised): 84 s on 4 vCPUs (Intel Xeon).", "r²SCAN+rVV10 single point, 11 runs (spin-polarised): from 14 s (15 atoms, 5×5×5 k-mesh, light settings) to 7.9 min (60 atoms, 64 k-points, light settings) on 16 vCPUs, summing to 17 min.", "r²SCAN+rVV10 relaxation (15 atoms, 100 k-points, spin-polarised, 7 steps): 3.1 min on 16 vCPUs (Intel Xeon).", "r²SCAN+rVV10 single point with band energies, 2 runs (15 atoms, 6×6×6 k-mesh, spin-polarised): 58 s (bands at 18 k-points) and 86 s (bands at 65 k-points) on 16 vCPUs (Intel Xeon).", "r²SCAN+rVV10 single point with density of states (15 atoms, 4×4×4 k-mesh, 8×8×8 k-mesh for the density of states, spin-polarised): 47 s on 16 vCPUs (Intel Xeon).", "r²SCAN+rVV10+SOC single point with density of states (15 atoms, 4×4×4 k-mesh, 8×8×8 k-mesh for the density of states): 4.0 min on 16 vCPUs (AMD EPYC).", "Together these used 7.4 vCPU-hours."]}}